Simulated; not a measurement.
{"step": "IrO(acac)* → IrO* + acac*", "abbreviations": {"acac": "acetylacetonate, C5H7O2"}, "face": "Ir(100)", "about": "Part of a network of reactions for the thermal atomic layer deposition of Ir on itself. The slab was cut from the crystal at rev-vdW-DF2's lattice (a = 3.859 Å), and is 7.7 Å thick, with its lowest 60% of atoms held. In rev-vdW-DF2 its surface energy is 22% above that of the lowest face that was tried, (111). In rev-vdW-DF2's tests of this slab with Cl, CO and an adatom, a finer k-mesh than the energies' moved an energy of adsorption by up to 0.009 eV (0.5%), a wider cell (where the site was the same) by 0.02 eV (0.9%), and more held layers by 0.06 eV (3.3%), where the percentages are of those energies' mean size. This face is as it was cut. A real clean Ir(100) takes on a denser, nearly hexagonal top layer, which many adsorbates undo, and which wasn't calculated.", "method": "Plane-wave PAW DFT in our DFT code. rev-vdW-DF2 made the structures and vibrations, from starts that learned potentials proposed, and r²SCAN+rVV10, optB88-vdW and RPBE are single points on those structures. optB88-vdW is close kin to rev-vdW-DF2, so their agreement shows little, and RPBE has no dispersion, so it binds large fragments too weakly. A star marks what is adsorbed. Each fragment is alone in its cell on a clean face, where a film that grows is crowded and rough. Energies are electronic, with no zero-point energy unless they say so. The slab is Ir80, with its lowest 48 atoms held, in a cell of 1.19 nm² by 25 Å, with a dipole correction. Its k-mesh is 2×2 shifted for structures and 3×3 shifted for energies, which are extrapolated from a Gaussian smearing of 0.2 eV. Each energy had a search for lower electronic states. rev-vdW-DF2's also tested for a magnet, and the other methods have spin only where it found one. Wavenumbers are with the slab held still, so by the reduced mass the stretch of a bond to one of its atoms is too low, by up to about half where that atom is much the lighter. Reactants and products are each at their lowest found, and apart, from runs that aren't among those timed here. Atoms count as bonded within 1.22 times the sum of their covalent radii plus 0.1 Å, and hollows of different stacking aren't told apart.", "search": "The learned potential PET-MAD began 32 scans, and refined the lowest, which it also tried at 24 other places. Another learned potential climbed from 32 copies of the lowest tops. DFT tried 2 of the lowest paths, and a lower one may exist. Moves between sites and conformers are taken to be faster than the step. One calculator jumped between all these structures, which is the likely cause of any warning on its trajectory's energy.", "known_errors": ["Against 15 barriers of small molecules on Ru, Rh, Ir and NiAl, derived from measurements (three are those of functionals that match molecular beams, one of them RPBE), the mean absolute error was 0.41 eV (46% of the mean size) in rev-vdW-DF2, 0.50 (55%) in r²SCAN+rVV10, 0.35 (39%) in optB88-vdW and 0.16 (18%) in RPBE. On average rev-vdW-DF2 put the 7 from the gas 0.56 eV (77%) too low, the 5 splittings on the surface 0.29 eV (31%) too low and the 3 recombinations 0.28 eV (22%) too high. In rev-vdW-DF2, 29 differences between them of over 0.2 eV (0.87 on average) were 58% off, and 86% had the right sign. So rev-vdW-DF2 missed our pass mark (0.2 eV and 25%, with differences under 50% off and 85% right in sign). RPBE met it. Trends between faces are barely tested. No measured case had a halogen, a precursor or a large ligand, or was on Mo or a silicide.", "In all 26 whole reactions that were checked against tabulated enthalpies (of metal halides, carbonyls and RuO₄), all four methods put the way from the gaseous precursor to the film too far uphill, by a mean 1.6 to 1.9 eV a molecule (47% to 57% of the mean size). Their spread doesn't show this error, and how it's shared among the steps is unknown.", "A random 162 steps were searched again on PET-MAD alone, about three times as hard and from another seed. In rev-vdW-DF2 its top was over 0.1 eV lower (about 14% of a typical barrier) in 24, and that much higher in 11. Only 10 of the lower ones were converged saddles that lead to the products, and those were at most 0.5 eV lower.", "As a test of the program alone, VASP made r²SCAN+rVV10 single points on the same structures for 1099 steps of smaller fragments without spin. Its barriers differed from our DFT code's by a mean 0.004 eV (0.6% of their mean size), and by at most 0.03."], "outcome": "The top is a saddle that was converged on DFT's forces, with a negative curvature along its mode. DFT relaxations from its two sides gave the structures before and after it. Those could stop at 0.05 eV/Å, so either may be a shelf and no true minimum.", "top_above_the_reactants_eV": {"rev-vdW-DF2": 1.06, "r²SCAN+rVV10": 1.08, "optB88-vdW": 0.95, "RPBE": 0.96, "range": "0.13 eV, 13% of their mean size (0.13 eV without RPBE)"}, "reaction_energy_eV": {"rev-vdW-DF2": -1.05, "r²SCAN+rVV10": -1.05, "optB88-vdW": -1.03, "RPBE": -1.41, "range": "0.38 eV, 33% of their mean size (0.02 eV without RPBE)", "signs": "agree"}, "rates": {"about": "By transition-state theory, at kT/h over the highest in free energy of the top and the two sides, with no tunnelling, diffusion or count of equivalent paths. Where two fragments meet, a constant is per site, and is to be multiplied by both coverages. The adsorbate's atoms vibrate harmonically on a rigid slab, with imaginary modes and those under 50 cm⁻¹ raised to that, which understates the entropy of what is loosely bound.", "°C": [200, 300, 400], "forward": {"rev-vdW-DF2_zero_point_change_to_the_top_eV": -0.02, "rev-vdW-DF2_prefactor_over_the_top_at_300_°C_per_s": "1.7e+13", "log10_rate_constant_per_s": {"rev-vdW-DF2": [2.1, 4.1, 5.5], "r²SCAN+rVV10": [1.9, 3.9, 5.3], "optB88-vdW": [3.4, 5.1, 6.3], "RPBE": [3.2, 5.0, 6.3], "range": [1.5, 1.2, 1.0], "range_without_RPBE": [1.5, 1.2, 1.0]}}, "backward": {"rev-vdW-DF2_zero_point_change_to_the_top_eV": -0.02, "rev-vdW-DF2_prefactor_over_the_top_at_300_°C_per_s": "5.9e+12", "log10_rate_constant_per_s": {"rev-vdW-DF2": [-9.5, -5.6, -2.8], "r²SCAN+rVV10": [-9.7, -5.8, -3.0], "optB88-vdW": [-8.0, -4.4, -1.8], "RPBE": [-12.3, -7.9, -4.8], "range": [4.3, 3.5, 3.0], "range_without_RPBE": [1.7, 1.4, 1.2]}}}, "in_rev-vdW-DF2": {"apart": {"IrO(acac)*": "Ir to 4 Ir; C to 1 Ir (×3); O to 1 Ir (×3)", "IrO*": "Ir to 4 Ir", "acac*": "C to 1 Ir (×2); O to 1 Ir (×2); C to 2 Ir"}, "along_the_path": {"before": {"eV_against_the_top_on_the_structures_mesh": -0.31, "parting_Ir1–O7_Å": 1.97, "bonded": "Ir to 2 Ir; C to 1 Ir (×2); O to 1 Ir; O to 2 Ir"}, "top": {"eV_against_the_top_on_the_structures_mesh": 0.0, "parting_Ir1–O7_Å": 2.79, "bonded": "Ir to 2 Ir; C to 1 Ir (×2); O to 1 Ir (×2); O to 2 Ir"}, "after": {"eV_against_the_top_on_the_structures_mesh": -0.07, "parting_Ir1–O7_Å": 3.51, "bonded": "Ir to 2 Ir; C to 1 Ir (×2); O to 1 Ir (×2); O to 2 Ir"}}, "at_the_top": {"bonds_to_the_slab_Å": {"Ir1–Ir(s)": [2.41, 2.45], "C6–Ir(s)": [2.11], "O7–Ir(s)": [2.14], "C8–Ir(s)": [2.17], "O15–Ir(s)": [2.09], "O16–Ir(s)": [2.11, 2.12]}, "own_bonds_Å": {"C2–C6": 1.52, "C6–O7": 1.39, "C6–C8": 1.57, "C8–C10": 1.47, "C10–C11": 1.5, "C10–O15": 1.26, "Ir1–O16": 1.95}, "bader_charge_e": -1.06, "bader_charges_e": {"Ir1": 0.36, "C2": 0.02, "C6": 0.45, "O7": -0.96, "C8": -0.12, "C10": 0.83, "C11": 0.01, "O15": -1.05, "O16": -0.82}, "work_function_eV": {"clean": 5.81, "with_it": 4.52}, "d_band_centre_of_the_bonded_atoms_when_clean_eV": -2.02, "largest_move_of_a_slab_atom_Å": 0.18, "wavenumbers_cm-1": "51i 38 97 103 111 132 136 159 176 211 238 250 282 297 331 357 367 452 506 536 550 613 659 702 861 902 951 988 1000 1015 1061 1087 1184 1292 1331 1335 1393 1398 1400 1413 1509 2874 2937 2939 2990 2996 3008 3059", "structure_Å": "Ir1 0.00 0.00 1.91; C2 1.79 2.65 3.05; H3 2.83 2.98 2.97; H4 1.40 2.90 4.06; H5 1.76 1.55 2.93; C6 0.91 3.31 2.00; O7 -0.36 2.77 2.00; C8 1.07 4.88 2.04; H9 2.01 5.07 2.59; C10 -0.04 5.58 2.70; C11 0.13 6.08 4.10; H12 0.46 5.26 4.76; H13 -0.80 6.52 4.47; H14 0.93 6.84 4.10; O15 -1.16 5.77 2.15; O16 0.05 -1.92 1.56; Ir(s) -1.48 0.29 0.04; Ir(s) 1.58 0.30 0.06; Ir(s) 1.48 3.02 -0.01; Ir(s) -1.32 2.99 0.09; Ir(s) 1.42 5.69 0.07; Ir(s) -1.34 5.74 0.07; Ir(s) -1.37 -2.44 0.07; Ir(s) 1.47 -2.45 0.09"}}, "run_times": ["a search for a fragment's poses with the learned potential PET-MAD (96 atoms): 1,104 s on 16 vCPUs (AMD EPYC).", "a search for a step's saddles with the learned potential PET-MAD (96 atoms): 1,627 s on 16 vCPUs (AMD EPYC).", "rev-vdW-DF2 search for a saddle and its ends in our DFT code, with the learned potential PET-MAD choosing the steps, 2 runs (96 atoms): 886 to 1,084 s each on 16 vCPUs (AMD EPYC, Intel Xeon).", "rev-vdW-DF2 relaxation of a slab in our DFT code (80 atoms): 58 s on 16 vCPUs (Intel Xeon).", "rev-vdW-DF2 single point on a slab in our DFT code, with a search for lower electronic states, 3 runs (80 to 96 atoms): 29 to 880 s each on 16 vCPUs (AMD EPYC, Intel Xeon).", "r²SCAN+rVV10 single point on a slab in our DFT code, with a search for lower electronic states, 2 runs (80 to 96 atoms): 193 to 365 s each on 16 vCPUs (AMD EPYC, Intel Xeon).", "optB88-vdW single point on a slab in our DFT code, with a search for lower electronic states, 2 runs (80 to 96 atoms): 49 to 71 s each on 16 vCPUs (AMD EPYC).", "RPBE single point on a slab in our DFT code, with a search for lower electronic states, 2 runs (80 to 96 atoms): 56 to 62 s each on 16 vCPUs (AMD EPYC).", "searches for saddles and their ends with a learned potential, and not DFT (96 atoms): 39 s on one shared H100.", "rev-vdW-DF2 force constants of an adsorbate by finite differences in our DFT code, 3 runs (96 atoms): 922 to 1,769 s each on 16 vCPUs (AMD EPYC, Intel Xeon)."]}